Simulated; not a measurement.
{"formula": "C20H16N6O8S2", "space_group": "P-1", "property": "electric field gradients and quadrupole couplings", "method": {"name": "r²SCAN+rVV10", "program": "dft", "known_error": "In our tests on 74 crystals, 83 quadrupole couplings of various elements lay typically 10% from the measured ones, and within 25% four times in five, though small ones can be far off."}, "notes": ["The gradients are for atoms at rest. Vzz is the tensor's principal value of largest size. A coupling is the size of eQVzz/h, for the isotope's tabulated quadrupole moment Q (Stone, IAEA, INDC(NDS)-0833, 2021). A site's number counts its element's sites in the structure's order.", "Our tests had no ²H, and no ¹⁴N in a molecule. Where water or a CH₃, NH₃ or NH₄ group turns, a measured coupling is an average, and can be far smaller."], "caution": "Some of these results are doubtful; see the notes after them.", "values": {"sites": {"C1": {"Vzz_1e21_V_per_m2": 3.59, "asymmetry": 0.22}, "C2": {"Vzz_1e21_V_per_m2": 3.64, "asymmetry": 0.23}, "C3": {"Vzz_1e21_V_per_m2": 2.6, "asymmetry": 0.25}, "C4": {"Vzz_1e21_V_per_m2": -3.01, "asymmetry": 0.75}, "C5": {"Vzz_1e21_V_per_m2": 3.8, "asymmetry": 0.04}, "C6": {"Vzz_1e21_V_per_m2": 1.64, "asymmetry": 0.7}, "C7": {"Vzz_1e21_V_per_m2": 3.41, "asymmetry": 0.24}, "C8": {"Vzz_1e21_V_per_m2": 3.01, "asymmetry": 0.08}, "C9": {"Vzz_1e21_V_per_m2": -2.21, "asymmetry": 0.86}, "C10": {"Vzz_1e21_V_per_m2": -1.91, "asymmetry": 0.51}, "H1": {"Vzz_1e21_V_per_m2": 2.4, "asymmetry": 0.25, "isotope": "2H", "quadrupole_coupling_size_MHz": 0.166, "highest_NQR_line_MHz": 0.135}, "H2": {"Vzz_1e21_V_per_m2": 2.91, "asymmetry": 0.03, "isotope": "2H", "quadrupole_coupling_size_MHz": 0.201, "highest_NQR_line_MHz": 0.152}, "H3": {"Vzz_1e21_V_per_m2": 3.18, "asymmetry": 0.17, "isotope": "2H", "quadrupole_coupling_size_MHz": 0.22, "highest_NQR_line_MHz": 0.174}, "H4": {"Vzz_1e21_V_per_m2": 1.61, "asymmetry": 0.33, "isotope": "2H", "quadrupole_coupling_size_MHz": 0.112, "highest_NQR_line_MHz": 0.093}, "H5": {"Vzz_1e21_V_per_m2": 2.81, "asymmetry": 0.1, "isotope": "2H", "quadrupole_coupling_size_MHz": 0.194, "highest_NQR_line_MHz": 0.151}, "H6": {"Vzz_1e21_V_per_m2": 2.89, "asymmetry": 0.02, "isotope": "2H", "quadrupole_coupling_size_MHz": 0.2, "highest_NQR_line_MHz": 0.151}, "H7": {"Vzz_1e21_V_per_m2": 2.86, "asymmetry": 0.03, "isotope": "2H", "quadrupole_coupling_size_MHz": 0.198, "highest_NQR_line_MHz": 0.15}, "H8": {"Vzz_1e21_V_per_m2": 2.93, "asymmetry": 0.04, "isotope": "2H", "quadrupole_coupling_size_MHz": 0.203, "highest_NQR_line_MHz": 0.154}, "O1": {"Vzz_1e21_V_per_m2": -12.0, "asymmetry": 0.62, "isotope": "17O", "quadrupole_coupling_size_MHz": 7.44, "highest_NQR_line_MHz": 2.1}, "O2": {"Vzz_1e21_V_per_m2": -22.0, "asymmetry": 0.69, "isotope": "17O", "quadrupole_coupling_size_MHz": 13.6, "highest_NQR_line_MHz": 3.79}, "O3": {"Vzz_1e21_V_per_m2": -12.2, "asymmetry": 0.64, "isotope": "17O", "quadrupole_coupling_size_MHz": 7.52, "highest_NQR_line_MHz": 2.11}, "O4": {"Vzz_1e21_V_per_m2": -22.2, "asymmetry": 0.67, "isotope": "17O", "quadrupole_coupling_size_MHz": 13.7, "highest_NQR_line_MHz": 3.84}, "N1": {"Vzz_1e21_V_per_m2": -2.5, "asymmetry": 0.12, "Vzz_axis": "at 62° to its shortest bond (to O)", "isotope": "14N", "quadrupole_coupling_size_MHz": 1.24, "highest_NQR_line_MHz": 0.966}, "N2": {"Vzz_1e21_V_per_m2": -6.5, "asymmetry": 0.61, "Vzz_axis": "at 88° to the line to its nearest atom, an H", "isotope": "14N", "quadrupole_coupling_size_MHz": 3.21, "highest_NQR_line_MHz": 2.9}, "N3": {"Vzz_1e21_V_per_m2": -5.44, "asymmetry": 0.87, "Vzz_axis": "at 89° to the line to its nearest atom, an H", "isotope": "14N", "quadrupole_coupling_size_MHz": 2.69, "highest_NQR_line_MHz": 2.6}, "S": {"Vzz_1e21_V_per_m2": 19.0, "asymmetry": 0.78, "isotope": "33S", "quadrupole_coupling_size_MHz": 31.9, "highest_NQR_line_MHz": 17.5}}}, "structure": {"cell": {"a": 6.44, "b": 7.251, "c": 12.274, "alpha": 74.91, "beta": 89.64, "gamma": 67.19}, "sites": [["C", "2i", 0.0011, 0.2223, 0.1979], ["C", "2i", 0.0374, 0.7287, 0.6077], ["C", "2i", 0.1184, 0.777, 0.6964], ["C", "2i", 0.1457, 0.7322, 0.5098], ["C", "2i", 0.3104, 0.8223, 0.6862], ["C", "2i", 0.3106, 0.239, 0.9238], ["C", "2i", 0.3411, 0.771, 0.4994], ["C", "2i", 0.4224, 0.8157, 0.5893], ["C", "2i", 0.413, 0.603, 0.1266], ["C", "2i", 0.4845, 0.437, 0.9666], ["H", "2i", 0.0833, 0.1425, 1.0079], ["H", "2i", 0.1064, 0.3133, 0.3833], ["H", "2i", 0.1597, 0.0556, 0.886], ["H", "2i", 0.2505, 0.3353, 0.0714], ["H", "2i", 0.2897, 0.5499, 0.1678], ["H", "2i", 0.374, 0.8603, 0.7552], ["H", "2i", 0.4237, 0.7696, 0.4224], ["H", "2i", 0.4286, 0.1496, 0.4173], ["O", "2i", 0.0535, 0.8549, 0.8721], ["O", "2i", 0.1448, 0.2987, 0.5823], ["O", "2i", 0.147, 0.3004, 0.1872], ["O", "2i", 0.154, 0.6808, 0.3316], ["N", "2i", 0.0459, 0.7012, 0.4136], ["N", "2i", 0.1744, 0.1405, 0.9376], ["N", "2i", 0.3315, 0.3449, 0.9948], ["S", "2i", 0.4873, 0.2476, 0.8173]], "relaxed_in": "r²SCAN+rVV10", "starting_structure": "a measured one from the Crystallography Open Database"}, "ground_state": {"method": "r²SCAN+rVV10", "program": "dft", "energy_above_hull_meV_per_atom": 316, "magnetic_order": "none"}, "notes_on_the_results": {"notes": ["By Löwdin's projections, N1's p orbital along the axis of Vzz holds 1.13 electrons, and the two across it 1.06 each on average; N2's p orbital along the axis of Vzz holds 1.61 electrons, and the two across it 1.30 each on average; N3's p orbital along the axis of Vzz holds 1.52 electrons, and the two across it 1.25 each on average. These counts move charge from anions to cations, so they compare only between sites with like neighbours, and to about 0.03 electron. In our tests such counts followed large changes of a gradient, but not always those of about 10%.", "Where the asymmetry is near 1, Vzz's sign and axis say little.", "The remaining notes are on the crystal's structure and ground state.", "Its volume ends 7% smaller than in the measured structure from which it began. The calculation leaves out thermal and zero-point expansion.", "In our tests on crystals of molecules, so narrow a gap in r²SCAN+rVV10 was typically 25 to 40% narrower than HSE06's, which may itself be too narrow."]}, "run_times": {"this_property": ["r²SCAN+rVV10 single point with electric field gradients (52 atoms, 90 k-points): 28 s on 16 vCPUs (Intel Xeon).", "r²SCAN+rVV10 single point (52 atoms, 90 k-points): 36 s on 16 vCPUs (AMD EPYC).", "Together these used 17 vCPU-minutes."]}}